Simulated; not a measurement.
{"formula": "MoP2O7", "space_group": "P2_1/c", "property": "altermagnetism and spin splitting", "method": {"name": "r²SCAN+U (U = 2.7 eV on Mo)", "program": "dft", "known_error": "Its classing of a given order agreed with a second analysis for all 137 antiferromagnets in our tests, so it is as sure as the calculated order and structure."}, "notes": ["The remaining notes are on the crystal's structure and ground state.", "The gap in r²SCAN+U may be too narrow, but a U on Mo or W can also open a gap in a crystal that is really a metal.", "r²SCAN+U can choose the wrong magnetic order, or give one to a crystal that really has none."], "structure": {"cell": {"a": 8.785, "b": 5.242, "c": 13.424, "beta": 116.46}, "sites": [["Mo", "4e", 0.2289, 0.2461, 0.4681], ["P", "4e", 0.1886, 0.7382, 0.6188], ["P", "4e", 0.3352, 0.7405, 0.8605], ["O", "4e", 0.02, 0.7027, 0.1214], ["O", "4e", 0.1992, 0.0346, 0.0878], ["O", "4e", 0.2311, 0.574, 0.0493], ["O", "4e", 0.2313, 0.5539, 0.3817], ["O", "4e", 0.2634, 0.0238, 0.353], ["O", "4e", 0.3314, 0.7085, 0.2422], ["O", "4e", 0.4797, 0.2325, 0.0567]], "relaxed_in": "r²SCAN+U (U = 2.7 eV on Mo)", "starting_structure": "a calculated one from the Alexandria database"}, "values": {"is_altermagnet": false, "largest_spin_moment_within_a_sphere_μB": 1.12, "best_other_order_less_best_altermagnet_meV_per_magnetic_atom": -2.8}, "ground_state": {"method": "r²SCAN+U", "program": "dft", "energy_above_hull_meV_per_atom": 5, "magnetic_order": "antiferromagnetic"}, "notes_on_the_results": {"notes": ["In the calculated order, spins are parallel out to 5.16 Å, and opposed in all of the Mo–Mo pairs at 5.18 Å and in all at 5.20 Å. The real crystal's pattern can be another.", "It isn't an altermagnet, since a translation takes one spin's atoms to the other's, which makes the two spins' bands the same at every k-point. Of the orders that were searched, the best altermagnet lies 2.8 meV per Mo higher. That compares the best order of each sort on the structure and k-points of the search's rougher runs, and so leaves out what each gains by relaxing.", "The remaining notes are on the crystal's structure and ground state.", "The crystal lies 5 meV per atom above another structure of this formula, one from the Materials Project in space group P2_1."]}}